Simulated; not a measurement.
{"formula": "GeB4O7", "space_group": "Pmn2_1", "property": "orbital make-up of the electronic states", "method": {"name": "r²SCAN, with Löwdin's projections of the states", "program": "our DFT code", "known_error": "In our tests on 61 crystals, our DFT code and VASP agreed within 0.05 eV on a centre and 1 point on a share nine times in ten, but another choice of orbitals often changes a share by 10 to 60% of itself, and typically moves a centre by 0.1 eV, or by 0.3 for an early metal's d and 0.7 for a metal's p."}, "notes": ["Our DFT code projects the states on free atoms' orbitals, made orthogonal by Löwdin's method, and our own script averages over energy, so counts and shares are approximate.", "A shell's centre is the mean energy of the middle 80% of its filled states, over all its element's atoms, and its marks are the means around their 10% and 90% points. Its count includes its share of the bonds, so a formally empty shell has one too.", "What a shell has below the lowest energy that is counted, as in the 2s bands of N, O and F, is left out, so its count can be short.", "Energies are from the valence-band top, and states are counted down to −12 eV, or −17 for Ge 4s. A shell may have gaps between its marks, so its centre is a mean and needn't be a level. Weight in a distant band can pull a mark far out, and the centre too.", "The shares of the highest filled and the lowest empty state are means over any states that are degenerate with them. Those within 0.3 eV can differ, since a flatter band nearby can outweigh that state.", "The rest of the states lies in shells that aren't named, such as most elements' outer s, or in no orbital, as between the atoms.", "The remaining notes are on the crystal's structure and ground state.", "The gap in r²SCAN is typically 20 to 30% too narrow, by our tests."], "structure": {"cell": {"a": 10.705, "b": 4.404, "c": 4.212}, "sites": [["Ge", "2a", 0, 0.1745, 0], ["B", "4b", 0.1227, 0.6724, 0.3801], ["B", "4b", 0.2496, 0.8264, 0.8468], ["O", "2a", 0, 0.7861, 0.2727], ["O", "4b", 0.135, 0.3509, 0.2941], ["O", "4b", 0.1413, 0.7128, 0.7086], ["O", "4b", 0.2215, 0.8655, 0.2027]], "relaxed_in": "r²SCAN", "starting_structure": "a calculated one from the Alexandria database"}, "values": {"filled_shells": {"Ge 4s": {"electrons_per_atom": 1.8, "centre_eV": -4.46, "lower_mark_eV": -9.1, "upper_mark_eV": -0.4}, "Ge 4p": {"electrons_per_atom": 1.1, "centre_eV": -3.69, "lower_mark_eV": -7.2, "upper_mark_eV": -0.6}, "B 2p": {"electrons_per_atom": 1.1, "centre_eV": -7.04, "lower_mark_eV": -9.4, "upper_mark_eV": -3.8}, "O 2p": {"electrons_per_atom": 4.9, "centre_eV": -4.78, "lower_mark_eV": -9.3, "upper_mark_eV": -1.7}}, "shares_within_0.3_eV_of_the_valence_band_top_percent": {"O 2p": 58, "Ge 4s": 28, "Ge 4p": 10, "B 2p": 1, "the rest": 2}, "shares_within_0.3_eV_of_the_conduction_band_bottom_percent": {"Ge 4p": 73, "O 2p": 8, "B 2p": 6, "the rest": 13}, "shares_of_the_highest_filled_state_percent": {"O 2p": 61, "Ge 4s": 27, "Ge 4p": 10, "the rest": 1}, "shares_of_the_lowest_empty_state_percent": {"Ge 4p": 73, "O 2p": 6, "B 2p": 6, "the rest": 14}}, "ground_state": {"method": "r²SCAN", "program": "our DFT code", "energy_above_hull_meV_per_atom": 33, "magnetic_order": "none"}, "run_times": {"this_property": ["Our DFT code, r²SCAN single point with density of states (24 atoms, 108 k-points, 1,014-point k-mesh for the density of states): 43 s on 16 vCPUs (AMD EPYC)."]}}